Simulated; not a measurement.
{"series": "PF2O*, on the clean faces of conductors", "what_changes": "the face", "about": "These values are gathered from the members' own records, and the series may have further members that aren't given here. A pair of members is compared in the methods that have both. The methods disagree on it if two put it in opposite orders, each by more than any stated margin, and it's otherwise too close to tell if one is within that margin. Signs are counted likewise. A percentage is null where the mean size is within the margin. Agreement between methods doesn't show that they're right.", "quantities": [{"quantity": "the energy of H2O(g) + PH3(g) + 2 HF(g) → PF2O* + 3.5 H2(g), in eV", "methods_and_checks": ["Plane-wave PAW DFT. rev-vdW-DF2 made the structures and vibrations, from starts that learned potentials proposed, and r²SCAN+rVV10, optB88-vdW and RPBE are single points on those structures. optB88-vdW is close kin to rev-vdW-DF2, so their agreement shows little, and RPBE has no dispersion, so it binds large fragments too weakly. A star marks what is adsorbed. Each fragment is alone in its cell on a clean face, where a film that grows is crowded and rough. Energies are electronic, with no zero-point energy unless they say so. Against 9 binding energies of H, O and small molecules on Ru, Rh and Ir, derived from measurements, the mean absolute error was 0.33 eV (29% of the mean size) in rev-vdW-DF2, 0.49 (43%) in r²SCAN+rVV10, 0.33 (29%) in optB88-vdW and 0.29 (25%) in RPBE. In rev-vdW-DF2, all of them were too strong. RPBE's error is mostly that of NH₃ and two alkanes, which it binds too weakly or not at all. In rev-vdW-DF2, 7 differences between them of over 0.2 eV (0.61 on average) were 25% off, and 100% had the right sign. So rev-vdW-DF2 missed our pass mark (0.2 eV and 25%, with differences under 50% off and 85% right in sign). Trends between faces are barely tested. No measured case had a halogen, a precursor or a large ligand, or was on Mo or a compound."], "members": [{"member": "Co(0001)", "rev-vdW-DF2": -2.79, "r²SCAN+rVV10": -3.13, "optB88-vdW": -2.93, "RPBE": -1.57}, {"member": "Ir(111)", "rev-vdW-DF2": -3.02, "r²SCAN+rVV10": -3.51, "optB88-vdW": -3.15, "RPBE": -1.87}, {"member": "Mo(110)", "rev-vdW-DF2": -3.68, "r²SCAN+rVV10": -4.0, "optB88-vdW": -3.83, "RPBE": -2.52}, {"member": "Pt(111)", "rev-vdW-DF2": -2.63, "r²SCAN+rVV10": -3.14, "optB88-vdW": -2.75, "RPBE": -1.47}, {"member": "Rh(100)", "rev-vdW-DF2": -3.16, "r²SCAN+rVV10": -3.66, "optB88-vdW": -3.3, "RPBE": -1.94}, {"member": "Rh(111)", "rev-vdW-DF2": -2.93, "r²SCAN+rVV10": -3.38, "optB88-vdW": -3.08, "RPBE": -1.81}, {"member": "Rh(211)", "rev-vdW-DF2": -3.18, "r²SCAN+rVV10": -3.65, "optB88-vdW": -3.34, "RPBE": -1.9}, {"member": "Ru(0001)", "rev-vdW-DF2": -3.19, "r²SCAN+rVV10": -3.61, "optB88-vdW": -3.3, "RPBE": -1.99}], "agreement": {"margin": 0.05, "all methods but RPBE": {"on_each_member's_sign": {"agree": 8, "disagree": 0}, "on_each_pair's_order": {"agree": 24, "disagree": 0, "too_close_to_tell": 4}}, "all methods": {"on_each_member's_sign": {"agree": 8, "disagree": 0}, "on_each_pair's_order": {"agree": 23, "disagree": 0, "too_close_to_tell": 5}}, "r²SCAN+rVV10 against rev-vdW-DF2": {"on_each_member's_sign": {"agree": 8, "disagree": 0}, "on_each_pair's_order": {"agree": 24, "disagree": 0, "too_close_to_tell": 4}, "mean_difference": -0.437, "mean_absolute_difference_as_percent_of_the_mean_size": 14.2, "mean_absolute_difference_in_changes_between_members_as_percent_of_their_mean_size": 23.0}, "optB88-vdW against rev-vdW-DF2": {"on_each_member's_sign": {"agree": 8, "disagree": 0}, "on_each_pair's_order": {"agree": 25, "disagree": 0, "too_close_to_tell": 3}, "mean_difference": -0.137, "mean_absolute_difference_as_percent_of_the_mean_size": 4.5, "mean_absolute_difference_in_changes_between_members_as_percent_of_their_mean_size": 5.5}, "RPBE against rev-vdW-DF2": {"on_each_member's_sign": {"agree": 8, "disagree": 0}, "on_each_pair's_order": {"agree": 24, "disagree": 0, "too_close_to_tell": 4}, "mean_difference": 1.19, "mean_absolute_difference_as_percent_of_the_mean_size": 38.7, "mean_absolute_difference_in_changes_between_members_as_percent_of_their_mean_size": 16.5}}}]}